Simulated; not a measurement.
{"formula": "Y3Mg7Ru", "space_group": "P6_3/mmc", "property": "vacancy", "of": {"defect": "Mg vacancy", "site": ["Mg", "6h", 0.7736, 0.5472, 0.25], "charge": 0}, "method": {"name": "r²SCAN supercell, relaxed in a fixed cell", "program": "dft", "known_error": "In 25 pure metals the vacancy's energy was 0.3 eV from the measured one on average and up to 1.1 eV off; no alloy or metallic compound was checked, and of magnetic compounds only two oxides, whose O vacancies were 0.3 and 0.9 eV too high."}, "notes": ["It is in a supercell of 66 atoms that repeats every 10.2 Å.", "In the compound the chemical potential of Mg is at most its element's, and wherever it is lower, the vacancy costs less by as much.", "An element's sites are numbered in the order in which the structure lists them."], "structure": {"cell": {"a": 10.2, "c": 6.056}, "sites": [["Y", "6h", 0.1294, 0.2588, 0.25], ["Mg", "2c", "1/3", "2/3", 0.25], ["Mg", "6g", 0.5, 0, 0], ["Mg", "6h", 0.7736, 0.5472, 0.25], ["Ru", "2a", 0, 0, 0]], "relaxed_in": "r²SCAN", "starting_structure": "a calculated one from the Materials Cloud three-dimensional crystals database, as copied in the data set Massive Atomic Diversity"}, "values": {"formation_energy_with_its_atom_put_in_its_element_eV": 0.94, "the_same_with_no_atom_moved_eV": 1.01, "element_as": "hcp Mg (space group P6_3/mmc)", "change_of_net_moment_muB": 0.0}, "ground_state": {"method": "r²SCAN", "program": "dft", "energy_above_hull_meV_per_atom": 0, "magnetic_order": "none"}, "notes_on_the_results": {"notes": ["Of the sites that DFT relaxed, the cheapest is Mg3. The energy with no atom moved is rough, since it adds the gain by relaxing as found on the relaxation's coarser k-points.", "Relaxing moves the nearest atoms: 8 Mg by between 0.11 Å inwards and 0.15 Å outwards; 4 Y by 0.01 Å outwards.", "The final run's finer k-points lowered the vacancy's energy by 0.08 eV, which is included. A learned potential (PET-OMat) gave DFT its first guesses, and found no other low minimum by pushing the atoms around this vacancy. Also relaxed: Mg2, 0.16 eV higher (its largest move is Mg's 0.15 Å); Mg1, 0.27 eV higher (its largest move is Mg's 0.05 Å). That comparison is only on the relaxation's coarser k-points."]}, "run_times": {"this_property": ["The learned potential PET-OMat, relaxations of a supercell with a vacancy (65 atoms, 3 defect positions): 50 s on 16 vCPUs (AMD EPYC).", "r²SCAN relaxation in a fixed cell, 4 runs (18 k-points, 4 steps): from 40 s to 77 s (both of those: 65 atoms) on 16 vCPUs (AMD EPYC), summing to 3.5 min.", "r²SCAN single point, 11 runs: from 26 s (65 atoms, 18 k-points) to 2.6 min (65 atoms, 144 k-points) on 16 vCPUs (AMD EPYC), summing to 13 min.", "r²SCAN single point (22 atoms, 54 k-points): 17 s on 4 vCPUs (AMD EPYC).", "Together these used 4.7 vCPU-hours.", "Its runs, timed or not, include those on the perfect crystal, but not any shared ones behind its element's energy."]}}